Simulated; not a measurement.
{"material": "amorphous Si₅₈B₃₃Ti₉ oxide", "nominal_atomic_percent": {"B": 11.64, "O": 64.73, "Si": 20.46, "Ti": 3.17}, "how_its_cells_were_made": "The learned potential PET-MAD-S 1.6 cooled 6 melts of about 102 atoms (starting temperature 4200 to 4500 K) at 110 to 120 K/ps, with its pressure corrected to DFT's, to 45% of their starting temperature, and then to 300 K in a few ps. VASP, in r²SCAN+rVV10 without spin, then relaxed each glass's atoms and volume at 0 K. Springs kept the hot anions from pairing. So fast a quench leaves more disorder than a real glass has, and the composition may really crystallise or unmix.", "caution": "Some of these results are doubtful; see the notes after them.", "cells": 6, "density": {"method": "The volume that VASP's r²SCAN+rVV10 gave after the learned potential's quench.", "known_error": "It was 4% from the measured density (root mean square) in 45 oxide glasses and dense films.", "g_per_cm3": 2.2}, "thermal_conductivity": {"method": "Calculated by the harmonic theory of Allen and Feldman, in r²SCAN+rVV10 without spin, by our plane-wave PAW DFT code. That relaxed each cell's atoms again at its volume, to 0.003 eV/Å, and found its force constants by perturbation theory, at 500 eV and Γ. They were interpolated to 4×4×4 wavevectors, with the long-ranged forces of the Born charges. A mode's diffusivity sums its couplings to the others by the heat flux, and we gave that sum's delta function a Gaussian's standard deviation of 1.6 meV, which is four spacings of the lower half of the modes. The modes have Bose–Einstein statistics, and the structure is frozen at every temperature. Anharmonicity, the long free paths of sound waves, any electrons' heat and a film's interfaces are left out.", "known_error": "It usually reads low, and it failed its check on films. For about 55 bulk oxide glasses at room temperature, it gave a median 0.8 of the measured value, and 0.65 to 1.1 for eight in ten. About a quarter of those were measured as diffusivities, which we multiplied by our own heat capacities. For 19 oxide and nitride films the median was 0.8 too, but that range was 0.5 to 1.6, and it predicted the changes between one laboratory's films no better than assuming none. In–Zn and In–Ga–Zn oxides read 0.45 to 0.75, and no oxide of Hf or Zr could be checked. Other temperatures are nearly unchecked, and the cold values can be much lower still, as Si₃N₄'s was at 100 K.", "numerical_tests": "In tests on three to fourteen oxide cells each, other k-points, a higher cutoff or HSE06 moved the value at 300 K by under 2%. Twice the atoms moved Al₂O₃'s by 2%, and SiO₂'s by −1 ± 8%. VASP's force constants, with our own sum, agreed within 3% in two cells.", "cautions": ["Some of these results are doubtful; see the notes after them."], "at_300_k_w_per_m_k": 0.746, "its_standard_error_over_the_cells": 0.03, "by_cell_at_300_k_w_per_m_k": {"1": 0.666, "2": 0.801, "3": 0.739, "4": 0.66, "5": 0.828, "6": 0.781}, "thermal_diffusivity_at_300_k_mm2_per_s": 0.446, "by_temperature_w_per_m_k": {"100 K": 0.39, "150 K": 0.525, "200 K": 0.62, "250 K": 0.691, "300 K": 0.746, "400 K": 0.825, "500 K": 0.877, "600 K": 0.913}, "notes_on_the_results": {"cautions": ["In cells 1 and 5, some interpolated modes away from Γ are imaginary, and are left out."]}}, "minimum_thermal_conductivity": {"method": "Cahill and Pohl's formula, for comparison, with the speeds of sound from Voigt's averages of VASP's r²SCAN+rVV10 elastic constants. For those a learned potential proposed how the ions follow a strain.", "known_error": "For about 75 oxides and nitrides, the value at 300 K was a median 1.0 times the measured one, and 0.7 to 1.6 for eight in ten. Such cells' Young's moduli average about a fifth under the measured ones, so the speeds are probably a tenth low.", "longitudinal_and_transverse_speeds_km_per_s": [4.96, 2.87], "at_300_k_w_per_m_k": 0.91, "at_high_temperature_w_per_m_k": 1.0}, "thermodynamics": {"method": "Our harmonic sums over the same r²SCAN+rVV10 modes of our DFT code, at constant volume.", "known_error": "They weren't checked against measurements. They leave out anharmonicity, expansion, the glass transition and the configurational entropy.", "heat_capacity_j_per_g_k": {"100 K": 0.284, "150 K": 0.431, "200 K": 0.557, "250 K": 0.666, "300 K": 0.759, "400 K": 0.905, "500 K": 1.01, "600 K": 1.08}, "vibrational_entropy_at_300_k_j_per_k_and_mole_of_atoms": 14.3, "zero_point_energy_mev_per_atom": 110.0}, "vibrations": {"method": "Our sums over the same harmonic r²SCAN+rVV10 modes and Allen–Feldman diffusivities of our DFT code, with the cells pooled. A participation ratio is 1 where all atoms share a mode's energy equally.", "known_error": "They weren't checked against measurements. In four cells of various glasses, VASP's wavenumbers agreed within about 5 cm⁻¹ (root mean square). So small a cell describes the lowest band poorly, and overstates a localised mode's participation ratio.", "columns": ["per cent of the modes", "their mean diffusivity in mm²/s", "per cent of the conductivity at 300 K", "their mean participation ratio at Γ", "per cent of the infrared intensity at Γ, by the Born charges of every cell"], "by_wavenumber_per_cm": {"0 to 100": [7.4, 0.786, 22.5, 0.45, 0.0], "100 to 200": [11.3, 0.624, 26.5, 0.44, 0.2], "200 to 300": [10.7, 0.501, 18.7, 0.43, 0.6], "300 to 400": [11.0, 0.391, 13.3, 0.44, 3.1], "400 to 500": [9.8, 0.285, 7.6, 0.4, 6.0], "500 to 600": [6.0, 0.219, 3.0, 0.32, 3.0], "600 to 700": [7.6, 0.232, 3.2, 0.25, 4.3], "700 to 800": [5.9, 0.244, 2.1, 0.3, 4.0], "800 to 900": [5.2, 0.12, 0.7, 0.18, 6.3], "900 to 1000": [5.3, 0.145, 0.7, 0.16, 14.0], "1000 to 1100": [5.6, 0.172, 0.6, 0.16, 17.6], "1100 to 1200": [5.8, 0.212, 0.6, 0.16, 13.3], "1200 to 1300": [2.2, 0.164, 0.1, 0.08, 7.4], "1300 to 1400": [3.5, 0.248, 0.2, 0.1, 12.9], "1400 to 1500": [2.3, 0.233, 0.1, 0.08, 6.3], "1500 to 1600": [0.2, 0.093, 0.0, 0.03, 0.7], "2000 to 2100": [0.1, 0.007, 0.0, 0.02, 0.2]}}, "dielectric_response": {"method": "Perturbation theory in r²SCAN+rVV10 by our DFT code, on a shifted 2×2×2 mesh, with the ions' part from the harmonic modes at Γ. One soft mode can dominate that part in a cell, so these are medians over every cell.", "known_error": "These weren't themselves checked against measurements. In 356 oxide cells both constants were a median 2% above those of a method in VASP, whose static constant erred by about 25% against measured oxides. That one was 1.6 to 1.8 times too high for five of nine films with much La or Zr, and only 0.4 to 0.6 of the four highest measured constants, those of Nb₂O₅, SrTa₂O₆, LaLuO₃ and a bismuth borate.", "electronic_dielectric_constant": 2.3, "static_dielectric_constant": 4.12, "mean_born_charges_e": {"B": 2.3, "O": -1.64, "Si": 3.32, "Ti": 3.61}}, "notes_on_the_results": {"caution": ["In these cells, as last relaxed in r²SCAN+rVV10 by our DFT code, boron has only two neighbours within 2 Å at 1 of 72 sites. The learned potential's fast quench often leaves such atoms, which a real glass needn't have. In r²SCAN+rVV10, cells with them typically have a harmonic mode at 1,800 to 2,100 cm⁻¹, which cells without them lack."]}, "run_times": ["r²SCAN+rVV10 relaxation, perturbation theory with a field and Allen–Feldman sums in our DFT code, 6 runs (102 atoms): 403 to 513 s each on 16 vCPUs (AMD EPYC)."]}